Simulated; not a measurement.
{"formula": "MnIn2SnO6", "space_group": "R-3", "property": "refractive index and optical absorption", "method": {"name": "r²SCAN+U by independent particles, moved to HSE06's gap, without excitons, local fields, phonons or spin–orbit coupling", "program": "dft", "known_error": "We have no test on magnets, and in our tests on 54 other crystals with direct gaps over 1.2 eV, it missed the refractive index measured below the gap by 3% on average."}, "notes": ["In a magnet one shift for all transitions is crude, and those within an ion's own shell, which colour many such crystals, are missing.", "The onsets share the error of HSE06's gap. In our tests on eight chalcogenides of divalent manganese, HSE06 missed the measured gap by 0.3 eV on average, and was about 1 eV too narrow in the one oxide.", "The remaining notes are on the crystal's structure and ground state.", "In our tests on oxides of divalent Mn or Ni, the gap in r²SCAN with a U was mostly too narrow, by up to 1.8 eV.", "r²SCAN+U can choose the wrong magnetic order, or give one to a crystal that really has none."], "caution": "Some of these results are doubtful; see the notes after them.", "structure": {"cell": {"a": 5.496, "c": 14.967}, "sites": [["Mn", "3a", 0, 0, 0], ["In", "6c", 0, 0, 0.2014], ["Sn", "3b", 0, 0, 0.5], ["O", "18f", 0.0109, 0.3753, 0.7613]], "relaxed_in": "r²SCAN+U (U = 1.7 eV on Mn)", "starting_structure": "a calculated one from the Open Quantum Materials Database"}, "values": {"refractive_index_at_long_wavelengths": 1.99, "electronic_permittivity": 3.94, "refractive_index_at_589_nm": 2.06, "refractive_index_at_589_nm_by_polarisation": {"across c": 2.1, "along c": 2.0}, "birefringence_at_long_wavelengths": 0.095, "birefringence_at_589_nm": 0.1, "abbe_number": null, "onset_of_direct_absorption_at_1_per_μm_eV": 2.71, "onset_above_band_gap_eV": 0.92, "onset_of_direct_absorption_at_10_per_μm_eV": 4.14, "direct_absorption_at_589_nm_per_μm": 0.35, "efficiency_of_an_ideal_solar_cell_0.5_μm_thick_by_direct_absorption_percent": 11.0}, "ground_state": {"method": "r²SCAN+U", "program": "dft", "energy_above_hull_meV_per_atom": 89, "magnetic_order": "antiferromagnetic"}, "notes_on_the_results": {"notes": ["Every transition is moved up by 0.88 eV, which makes the least direct gap 1.82 eV, as in HSE06. The band gap in HSE06 is 1.79 eV, and without phonons nothing is absorbed between the two.", "The transition across r²SCAN+U's least direct gap is forbidden or nearly so: its Kane energy 2|p|²/m is under 0.01 eV. The first transition at that point whose mean Kane energy is 1 eV or more lies 1.81 eV higher.", "Direct absorption that is under 1 per μm, but can still matter in a thick piece, begins at the least direct gap of 1.82 eV.", "Some polarisation reaches 1 per μm at 2.59 eV, and at 2.73 eV all of them do, a spread of 0.14 eV. By axis, it is first reached at 2.73 eV across c and 2.59 eV along c.", "Up to 9 eV, the mean ε₂, smoothed by 0.1 eV, has a peak of 2.2 at 5.5 eV.", "Light of 589 nm lies above the direct gap, so the index there is the real part of a complex one, which we haven't tested and which can change fast with the wavelength. The mean index rises by 0.0384 from 656 to 486 nm, for an Abbe number of 27.7, which doesn't count, since the crystal absorbs at or near those wavelengths.", "Sunlight (AM1.5G) offers 20.0 mA/cm² above the band gap of 1.79 eV, of which a film 500 nm thick on a mirror, with no reflection at its front, absorbs 8.1. With only the radiative loss of a perfect absorber with that gap, a film's efficiency would be 11.0%."]}, "run_times": {"this_property": ["HSE06 single point (20 atoms, 32 k-points, spin-polarised): 21 s on 16 vCPUs (AMD EPYC).", "r²SCAN+U single point with independent-particle optics (20 atoms, 196 k-points, 159 bands, k·p interpolation between the k-points, spin-polarised): 52 s on 16 vCPUs (AMD EPYC).", "r²SCAN+U single point with independent-particle optics (20 atoms, 196 k-points, 1 k-point for the optics, 36 empty bands, spin-polarised): 37 s on 16 vCPUs (AMD EPYC).", "Together these used 29 vCPU-minutes."]}}